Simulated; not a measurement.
{"formula": "Pt5Au", "space_group": "C2/m", "property": "plasma frequency and Fermi velocity", "method": {"name": "r²SCAN", "program": "The DFT code and BoltzTraP2 26.3.1", "known_error": "In our tests on 28 metals, its plasma frequencies missed the measured ones by 13% in the median and were mostly too high, most of all in the magnets Fe and FeSn, at 1.7 and 2.6 times the measured."}, "notes": ["The sums over the Fermi surface are at 300 K, without spin–orbit coupling. The plasma frequency is Drude's, unscreened. All electrons are taken to have one mean free path λ, which isn't calculated. Correlations that make electrons heavier are left out."], "caution": "Some of these results are doubtful; see the notes after them.", "values": {"plasma_frequency_eV": 6.17, "rms_fermi_velocity_1e5_m_per_s": 3.97, "resistivity_times_mean_free_path_1e-16_ohm_m2": 6.06, "lowest_plasma_frequency_eV": 5.17, "highest_plasma_frequency_eV": 6.87, "resistivity_times_mean_free_path_along_best_axis_1e-16_ohm_m2": 4.9, "resistivity_times_mean_free_path_along_worst_axis_1e-16_ohm_m2": 8.16}, "structure": {"cell": {"a": 9.342, "b": 2.785, "c": 7.962, "beta": 115.15}, "sites": [["Pt", "2a", 0, 0, 0], ["Pt", "4i", 0.3308, 0, 0.6704], ["Pt", "4i", 0.3352, 0, 0.1628], ["Au", "2c", 0, 0, 0.5]], "relaxed_in": "r²SCAN", "starting_structure": "a calculated one from the Alexandria database"}, "ground_state": {"method": "r²SCAN", "program": "dft", "energy_above_hull_meV_per_atom": 41, "magnetic_order": "none"}, "notes_on_the_results": {"notes": ["The plasma frequency is 6.87 eV along b, 6.33 at 16° from the normal to the ab plane and 5.17 at 16° from a, with a root mean square of 6.17. On their own k-mesh, these sums have 1.45 states per eV and atom at the Fermi level.", "The resistivity times λ is 4.90 × 10⁻¹⁶ Ω m² along b, 5.94 at 15° from the normal to the ab plane and 8.16 at 15° from a, with a harmonic mean of 6.06.", "A check of the slopes at some points suggests that the interpolation makes the plasma frequency about 4% too low.", "The remaining notes are on the crystal's structure and ground state.", "Another structure of this formula, one from Alexandria in space group P4/mmm, lies 15 meV per atom below the crystal."]}, "run_times": {"this_property": ["r²SCAN single point with band energies (6 atoms, 540 k-points, bands at 216 k-points): 40 s on 4 vCPUs (Intel Xeon).", "r²SCAN single point with band energies, 23 runs (6 atoms, 540 k-points): from 8 s (bands at 614 k-points) to 38 s (bands at 1,277 k-points) on 16 vCPUs, summing to 6.8 min.", "BoltzTraP2, band interpolation and Boltzmann transport, 3 runs (6 atoms, 11 bands): from 11 s (216 irreducible k-points) to 23 s (1,662 irreducible k-points) on 4 vCPUs (AMD EPYC), summing to 47 s.", "BoltzTraP2, band interpolation and Boltzmann transport, 2 runs (6 atoms, 11 bands): 68 s (4,730 irreducible k-points) and 14 min (15,322 irreducible k-points) on 32 vCPUs (Intel Xeon).", "Together these used 10 vCPU-hours."]}}